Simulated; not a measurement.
{"formula": "Sr5Mg18Si13", "space_group": "P-62m", "property": "relaxed structure and formation energy", "method": {"name": "r²SCAN", "program": "dft", "known_error": "On alloys and other crystals with few anions or none in our tests, it missed measured formation enthalpies by 0.05 eV per atom and volumes by 1.5% on average. Its competing phases and elements may have used any of our builds. Put on one zero, their energies agreed within 0.13 meV per atom in nine of ten, but about one magnetic run in fifty ended in another state."}, "notes": ["A learned potential took the relaxation's first steps, and DFT finished it. No distortion of lower symmetry was looked for, except any that an order of spins or orbitals brings, so the crystal may be unstable against one.", "The hull is built from a list of measured and predicted phases of these elements, in the same method. Most of those were relaxed by a learned potential and then loosely by DFT, which in a few left the potential's cell as it was.", "The states at the Fermi level are averaged over about 0.1 eV.", "A label such as Sr1 counts that element's sites, in the structure's order.", "The formation energy is relative to fcc Sr (ferromagnetic in r²SCAN, unlike the real metal; the moments lower that metal by about 8 meV per Sr atom), hcp Mg and diamond Si.", "Our list of phases has no other structure of this formula, so none was compared."], "values": {"formation_energy_eV_per_atom": -0.333, "energy_above_hull_meV_per_atom": 0, "cohesive_energy_eV_per_atom": 3.12, "band_gap_eV": 0.0, "states_at_fermi_level_per_eV_per_atom": 0.06, "unenhanced_sommerfeld_coefficient_mJ_per_K2_per_mol_of_atoms": 0.15, "density_g_per_cm3": 2.62, "volume_Å3_per_atom": 21.8, "magnetic_order": "none", "dimensions_of_bonding": 3, "is_polar": false, "nearest_neighbours_Å": {"Si–Si": 2.39, "Mg–Si": 2.67, "Sr–Si": 3.28}, "neighbours": {"Sr1": "6 Si at 3.36 Å and 9 Mg (6 at 3.61 and 3 at 3.66 Å)", "Sr2": "8 Si (4 at 3.28, 2 at 3.33 and 2 at 3.51 Å) and 8 Mg (2 at 3.52, 4 at 3.59 and 2 at 3.84 Å)", "Mg1": "5 Si (1 at 2.74 and 4 at 3.10 Å) and 8 Mg (2 at 3.18, 2 at 3.22 and 4 at 3.32 Å)", "Mg2": "4 Si (2 at 2.67 and 2 at 2.74 Å), 6 Mg (4 at 3.10 and 2 at 3.22 Å) and 2 Sr at 3.52 Å", "Mg3 and Mg4": "4 Si at 2.71 to 2.78 Å, 5 Mg at 3.06 to 3.32 Å and 3 Sr at 3.59 to 3.84 Å", "Si1": "3 Si at 2.39 Å and 6 Sr at 3.33 Å", "Si2": "7 Mg (1 at 2.74, 2 at 2.77 and 4 at 2.78 Å) and 2 Sr at 3.51 Å", "Si3": "1 Si at 2.39 Å, 4 Mg (2 at 2.74 and 2 at 2.78 Å) and 4 Sr at 3.28 Å", "Si4": "7 Mg (5 at 2.67 to 2.73 and 2 at 3.10 Å) and 2 Sr at 3.36 Å"}, "lowest_mixture_of_other_formulas": [{"formula": "SrMg4Si3", "space_group": "P4/mmm", "share_of_atoms": 0.667, "formation_energy_eV_per_atom": -0.32, "structure_is_by_analogy": true}, {"formula": "Sr5Mg19Si12", "space_group": "P-62m", "share_of_atoms": 0.286, "formation_energy_eV_per_atom": -0.321, "structure_is_from": "OQMD"}, {"formula": "SrMgSi", "space_group": "P4/nmm", "share_of_atoms": 0.048, "formation_energy_eV_per_atom": -0.477, "structure_is_by_analogy": true}], "energy_above_that_mixture_meV_per_atom": -5}, "structure": {"cell": {"a": 14.383, "c": 4.381}, "sites": [["Sr", "2c", "1/3", "2/3", 0], ["Sr", "3g", 0.1739, 0, 0.5], ["Mg", "3f", 0.5553, 0, 0], ["Mg", "3g", 0.7198, 0, 0.5], ["Mg", "6j", 0.1765, 0.8034, 0], ["Mg", "6k", 0.1229, 0.4804, 0.5], ["Si", "1a", 0, 0, 0], ["Si", "3f", 0.3646, 0, 0], ["Si", "3f", 0.834, 0, 0], ["Si", "6k", 0.1674, 0.6877, 0.5]], "relaxed_in": "r²SCAN", "before_relaxation": {"source": "a guess, made by putting other elements into another crystal's structure, and relaxing or resizing it with learned potentials", "space_group": "P-62m", "cell": {"a": 14.365, "c": 4.369}, "sites": [["Sr", "2c", "1/3", "2/3", 0], ["Sr", "3g", 0.174, 0, 0.5], ["Mg", "3f", 0.5544, 0, 0], ["Mg", "3g", 0.72, 0, 0.5], ["Mg", "6j", 0.1766, 0.8036, 0], ["Mg", "6k", 0.123, 0.4799, 0.5], ["Si", "1a", 0, 0, 0], ["Si", "3f", 0.3637, 0, 0], ["Si", "3f", 0.834, 0, 0], ["Si", "6k", 0.1666, 0.6873, 0.5]]}}, "notes_on_the_results": {"notes": ["The relaxed crystal is itself among the listed phases, one built by analogy with a form of Ba₅Mg₁₈Si₁₃.", "No moments survive from a start with parallel spins."]}, "run_times": {"relaxation_and_ground_state": ["The learned potential PET-MAD, first guess at the structure, which DFT may not use (36 atoms): 19 s on 4 vCPUs (AMD EPYC).", "r²SCAN single point, 4 runs (36 atoms): from 31 s (72 k-points, light settings) to 70 s (176 k-points) on 16 vCPUs, summing to 2.9 min.", "r²SCAN relaxation (36 atoms, 81 k-points, 6 steps): 58 s on 16 vCPUs (Intel Xeon).", "r²SCAN single point with band energies (36 atoms, 81 k-points, bands at 64 k-points): 1.9 min on 16 vCPUs (Intel Xeon).", "Together these used 93 vCPU-minutes."]}}